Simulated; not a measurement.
{"formula": "Cs2La2Te3S", "space_group": "P3m1", "property": "effective masses", "method": {"name": "r²SCAN+rVV10 without spin–orbit coupling or phonons, as the bare bands' conductivity masses, averaged over each edge's carriers at 300 K", "program": "The DFT code and BoltzTraP2 26.3.1", "known_error": "In our tests against HSE06 with spin–orbit coupling, r²SCAN's mean masses were 8% off for the electrons of 12 semiconductors and 13% off for the holes of nine, which were mostly too light."}, "notes": ["A carrier's mass is the harmonic mean over directions.", "The distance to the next band is the least at one k-point, among the states within 0.1 eV of the edge.", "Spin–orbit coupling on its heavy atoms can change the masses markedly.", "Spin–orbit coupling splits a degenerate valence top, and can make the holes' density-of-states mass lighter.", "Values are capped at 50 mₑ. A heavier mass is only rough, and the interpolation's noise can make it far too light.", "The remaining notes are on the crystal's structure and ground state.", "The gap in r²SCAN+rVV10 is typically 20 to 30% too narrow, by our tests.", "With spin–orbit coupling a gap in r²SCAN+rVV10 is usually too narrow, so it needn't be nearer the real one than the gap without."], "structure": {"cell": {"a": 4.597, "c": 17.371}, "sites": [["Cs", "1a", 0, 0, 0], ["Cs", "1b", "1/3", "2/3", 0.4794], ["La", "1c", "2/3", "1/3", 0.219], ["La", "1c", "2/3", "1/3", 0.7403], ["Te", "1a", 0, 0, 0.3255], ["Te", "1a", 0, 0, 0.6357], ["Te", "1b", "1/3", "2/3", 0.8459], ["S", "1b", "1/3", "2/3", 0.1413]], "relaxed_in": "r²SCAN+rVV10", "starting_structure": "a calculated one from the Open Quantum Materials Database"}, "values": {"electron_mass_mₑ": 0.64, "electron_masses_by_direction_mₑ": {"in the ab plane": 0.56, "along c": 0.91}, "electron_density_of_states_mass_mₑ": 1.5, "effective_density_of_conduction_states_at_300_K_per_cm3": 4.4e+19, "conduction_bottom_at": "M", "distance_to_the_next_conduction_band_eV": 0.23, "hole_mass_mₑ": 1.0, "hole_masses_by_direction_mₑ": {"in the ab plane": 0.67, "along c": "over 50"}, "hole_density_of_states_mass_mₑ": 2.2, "effective_density_of_valence_states_at_300_K_per_cm3": 8.2e+19, "valence_top_at": "Γ", "distance_to_the_next_valence_band_eV": 0.0}, "ground_state": {"method": "r²SCAN+rVV10", "program": "dft", "energy_above_hull_meV_per_atom": 21, "magnetic_order": "none"}, "notes_on_the_results": {"notes": ["Holes, whose edge lies at Γ: 0.67 mₑ in the ab plane and over 1700 along c, with a harmonic mean of 1.01. Their density-of-states mass, with all bands and valleys, is 2.20 mₑ. Two bands meet at the edge, to within 5 meV."]}, "run_times": {"this_property": ["r²SCAN+rVV10 single point with band energies, 2 runs (8 atoms, 36 k-points): 6 s (bands at 1 k-point) and 26 s (bands at 27 k-points) on 4 vCPUs (Intel Xeon).", "r²SCAN+rVV10 single point with band energies, 5 runs (8 atoms, 36 k-points): from 19 s (bands at 254 k-points) to 27 s (bands at 320 k-points) on 16 vCPUs (Intel Xeon), summing to 1.9 min.", "BoltzTraP2, band interpolation and Boltzmann transport (8 atoms, 7 bands, 522 irreducible k-points): 14 s on 4 vCPUs (Intel Xeon).", "Together these used 34 vCPU-minutes."]}}